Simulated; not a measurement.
{"formula": "YPSe2S2", "space_group": "P-1", "property": "electric field gradients and quadrupole couplings", "method": {"name": "r²SCAN+rVV10", "program": "dft", "known_error": "In our tests on 74 crystals, 83 quadrupole couplings of various elements lay typically 10% from the measured ones, and within 25% four times in five, though small ones can be far off."}, "notes": ["The gradients are for atoms at rest. Vzz is the tensor's principal value of largest size. A coupling is the size of eQVzz/h, for the isotope's tabulated quadrupole moment Q (Stone, IAEA, INDC(NDS)-0833, 2021). A site's number counts its element's sites in the structure's order.", "The remaining notes are on the crystal's structure and ground state.", "The gap in r²SCAN+rVV10 is typically 20 to 30% too narrow, by our tests."], "values": {"sites": {"Y": {"Vzz_1e21_V_per_m2": -4.42, "asymmetry": 0.74}, "P": {"Vzz_1e21_V_per_m2": -1.85, "asymmetry": 0.23}, "Se1": {"Vzz_1e21_V_per_m2": 40.8, "asymmetry": 0.06}, "Se2": {"Vzz_1e21_V_per_m2": 46.2, "asymmetry": 0.2}, "S1": {"Vzz_1e21_V_per_m2": 16.8, "asymmetry": 0.07, "Vzz_axis": "towards a neighbouring P", "isotope": "33S", "quadrupole_coupling_size_MHz": 28.2, "highest_NQR_line_MHz": 14.1}, "S2": {"Vzz_1e21_V_per_m2": 17.2, "asymmetry": 0.1, "Vzz_axis": "towards a neighbouring P", "isotope": "33S", "quadrupole_coupling_size_MHz": 28.8, "highest_NQR_line_MHz": 14.4}}}, "structure": {"cell": {"a": 6.489, "b": 6.548, "c": 7.028, "alpha": 88.51, "beta": 87.02, "gamma": 86.55}, "sites": [["Y", "2i", 0.2037, 0.2248, 0.0611], ["P", "2i", 0.2966, 0.7519, 0.7941], ["Se", "2i", 0.3724, 0.7629, 0.0995], ["Se", "2i", 0.4293, 0.2584, 0.393], ["S", "2i", 0.0972, 0.0034, 0.746], ["S", "2i", 0.1081, 0.5135, 0.7616]], "relaxed_in": "r²SCAN+rVV10", "starting_structure": "a calculated one from the Open Quantum Materials Database"}, "ground_state": {"method": "r²SCAN+rVV10", "program": "dft", "energy_above_hull_meV_per_atom": 5, "magnetic_order": "none"}, "notes_on_the_results": {"notes": ["By Löwdin's projections, S1's p orbital along the axis of Vzz holds 1.20 electrons, and the two across it 1.68 each on average; S2's p orbital along the axis of Vzz holds 1.20 electrons, and the two across it 1.69 each on average. These counts move charge from anions to cations, so they compare only between sites with like neighbours, and to about 0.03 electron. In our tests such counts followed large changes of a gradient, but not always those of about 10%."]}, "run_times": {"this_property": ["r²SCAN+rVV10 single point with electric field gradients (12 atoms, 144 k-points): 13 s on 16 vCPUs (AMD EPYC).", "r²SCAN+rVV10 single point (12 atoms, 144 k-points): 16 s on 16 vCPUs (AMD EPYC).", "Together these used 7.7 vCPU-minutes."]}}